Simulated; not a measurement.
{"formula": "C16H16BrNO4", "space_group": "Cc", "property": "effective masses", "method": {"name": "r²SCAN+rVV10 without spin–orbit coupling or phonons, as the bare bands' conductivity masses, averaged over each edge's carriers at 300 K", "program": "The DFT code and BoltzTraP2 26.3.1"}, "notes": ["A carrier's mass is the harmonic mean over directions.", "The distance to the next band is the least at one k-point, among the states within 0.1 eV of the edge.", "Values are capped at 50 mₑ. A heavier mass is only rough, and the interpolation's noise can make it far too light.", "Coordinates of k are in the reciprocal axes of the conventional cell.", "The remaining notes are on the crystal's structure and ground state.", "In a crystal of molecules, the gap in r²SCAN+rVV10 was typically 35 to 45% narrower than by G₀W₀ in our tests."], "caution": "Some of these results are doubtful; see the notes after them.", "values": {"electron_mass_mₑ": 14, "electron_masses_by_direction_mₑ": {"along c": 6.6, "normal to the bc plane": 20, "along b": "over 50"}, "electron_density_of_states_mass_mₑ": 13, "effective_density_of_conduction_states_at_300_K_per_cm3": 1.2e+21, "conduction_bottom_at": "near k = (0.1, 1, −0.35)", "distance_to_the_next_conduction_band_eV": 0.0, "hole_mass_mₑ": 10, "hole_masses_by_direction_mₑ": {"along b": 6.9, "at 11° from c": 10, "at 11° from the normal to the bc plane": 19}, "hole_density_of_states_mass_mₑ": 9.5, "effective_density_of_valence_states_at_300_K_per_cm3": 7.4e+20, "valence_top_at": "near k = (0.5, 1, −0.27)", "distance_to_the_next_valence_band_eV": 0.0}, "structure": {"cell": {"a": 9.081, "b": 25.644, "c": 7.041, "beta": 110.74}, "sites": [["C", "4a", 0, 0.0479, 0], ["C", "4a", 0.0185, 0.3927, 0.2459], ["C", "4a", 0.0244, 0.3491, 0.131], ["C", "4a", 0.1987, 0.4525, 0.8529], ["C", "4a", 0.2322, 0.2815, 0.6442], ["C", "4a", 0.2421, 0.0964, 0.5469], ["C", "4a", 0.2476, 0.1405, 0.4358], ["C", "4a", 0.3453, 0.3344, 0.9333], ["C", "4a", 0.3771, 0.2916, 0.0636], ["C", "4a", 0.3704, 0.385, 0.013], ["C", "4a", 0.3774, 0.0807, 0.7035], ["C", "4a", 0.3881, 0.1682, 0.477], ["C", "4a", 0.4355, 0.2999, 0.273], ["C", "4a", 0.4265, 0.3929, 0.2237], ["C", "4a", 0.461, 0.3502, 0.3536], ["C", "4a", 0.4728, 0.2563, 0.4215], ["H", "4a", 0.0002, 0.0059, 0.0186], ["H", "4a", 0.1237, 0.4052, 0.3683], ["H", "4a", 0.1343, 0.3287, 0.1616], ["H", "4a", 0.1196, 0.0631, 0.07], ["H", "4a", 0.1395, 0.2686, 0.698], ["H", "4a", 0.1, 0.4267, 0.7751], ["H", "4a", 0.1414, 0.1545, 0.3187], ["H", "4a", 0.1332, 0.0749, 0.5136], ["H", "4a", 0.1838, 0.2867, 0.4803], ["H", "4a", 0.1921, 0.465, 0.9977], ["H", "4a", 0.1959, 0.4863, 0.7585], ["H", "4a", 0.3263, 0.2526, 0.6838], ["H", "4a", 0.2822, 0.2173, 0.2369], ["H", "4a", 0.3588, 0.2524, 0.0033], ["H", "4a", 0.4227, 0.4343, 0.5707], ["H", "4a", 0.5032, 0.355, 0.5162], ["O", "4a", 0.0743, 0.2393, 0.0925], ["O", "4a", 0.2903, 0.3313, 0.7281], ["O", "4a", 0.3454, 0.4264, 0.8839], ["O", "4a", 0.4426, 0.4431, 0.2854], ["N", "4a", 0.3845, 0.2124, 0.3577], ["Br", "4a", 0.3653, 0.0228, 0.8657]], "relaxed_in": "r²SCAN+rVV10", "starting_structure": "a measured one from the Crystallography Open Database"}, "ground_state": {"method": "r²SCAN+rVV10", "program": "dft", "energy_above_hull_meV_per_atom": 267, "magnetic_order": "none"}, "notes_on_the_results": {"notes": ["Electrons, whose edge lies at a point near k = (0.1, 1, −0.35): 6.62 mₑ along c, 19.8 normal to the bc plane and 59 along b, with a harmonic mean of 13.7. Their density-of-states mass, with all bands and valleys, is 13.1 mₑ. At the edge's own wavevector, the next band lies 0.08 eV higher. Among the states within 0.1 eV of the edge, that vertical distance falls to zero.", "HSE06 puts the valence top at Γ, so the holes' masses may differ from these.", "The remaining notes are on the crystal's structure and ground state.", "Its volume ends 7% smaller than in the measured structure from which it began. The calculation leaves out thermal and zero-point expansion."], "on_the_method": {"known_error": "We have no test on crystals of molecules or on bands as narrow as its electrons' and holes', whose masses depend strongly on the functional, and whose real carriers often hop as small polarons."}}, "run_times": {"this_property": ["r²SCAN+rVV10 single point with band energies, 6 runs (76 atoms, 15 k-points): from 25 s (bands at 2 k-points) to 4.6 min (bands at 320 k-points) on 16 vCPUs, summing to 11 min.", "BoltzTraP2, band interpolation and Boltzmann transport (76 atoms, 8 bands, 284 irreducible k-points): 3 s on 4 vCPUs (Intel Xeon).", "Together these used 2.8 vCPU-hours."]}}